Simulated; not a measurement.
{"formula": "La7SbP5", "space_group": "Cmcm", "property": "Mössbauer parameters", "of": {"nucleus": "121Sb"}, "method": {"name": "r²SCAN+rVV10", "program": "dft", "known_error": "In our tests its isomer shifts missed 16 measured ones by 0.5 mm/s on average, and its quadrupole couplings missed 83 measured ones of various elements, three of them Sb's, by 10% in the median."}, "notes": ["The parameters are for atoms at rest. Velocities are for the γ ray of 37.13 keV. The coupling is eQVzz, for the ground level's tabulated quadrupole moment Q of −543 mb (Stone, IAEA, INDC(NDS)-0833, 2021).", "The hyperfine field rests on the calculated magnetic order, leaves out its orbital and dipolar parts, and isn't given as a value. At Sb in Pd₂MnSb it was 15% too large (Phys. Rev. C 13, OSTI 7362589).", "The isomer shift is against InSb, from the density at the nucleus by a straight line that is fitted to the measured shifts of 16 sites. In our tests that line put InSb itself at +0.47 mm/s, and not at zero. How well it ranks similar crystals hasn't been tested.", "Spin–orbit coupling is left out, which can move the gradients at and beside Sb. In our tests it moved some heavy elements' by next to nothing, and Bi's in Bi₂Se₃ by over half.", "The gradients are those of the magnetic state, whose order, uneven filling of the orbitals or slight distortion can give a site a gradient or an asymmetry that the structure's symmetry forbids.", "The remaining notes are on the crystal's structure and ground state.", "r²SCAN+rVV10 can give a metal moments that are too large, or that the real one lacks, and can choose the wrong order."], "caution": "The crystal's structure or ground state is in some doubt; see the notes after the results.", "structure": {"cell": {"a": 4.306, "b": 14.073, "c": 25.362}, "sites": [["La", "4c", 0, 0.4696, 0.25], ["La", "8f", 0, 0.0897, 0.6043], ["La", "8f", 0, 0.1778, 0.1721], ["La", "8f", 0, 0.3635, 0.5345], ["Sb", "4c", 0, 0.7987, 0.25], ["P", "4a", 0, 0, 0], ["P", "8f", 0, 0.2731, 0.0729], ["P", "8f", 0, 0.455, 0.6433]], "relaxed_in": "r²SCAN+rVV10", "starting_structure": "a guess, made by putting other elements into another crystal's structure, and relaxing or resizing it with learned potentials"}, "values": {"sites": {"Sb": {"isomer_shift_mm_per_s": 1.14, "quadrupole_coupling_mm_per_s": 3.75, "Vzz_1e21_V_per_m2": -8.56, "asymmetry": 0.65, "Vzz_axis": "along a", "contact_hyperfine_field_T": null}}}, "ground_state": {"method": "r²SCAN+rVV10", "program": "dft", "energy_above_hull_meV_per_atom": 0, "magnetic_order": "ferromagnetic", "kind_of_order_is_decided_in_this_method": false}, "notes_on_the_results": {"notes": ["At Sb the calculation gives a contact hyperfine field of +1.9 T, counted as positive along the crystal's net spin moment.", "By Löwdin's projections, Sb's valence shell holds 1.56 s and 3.95 p electrons, of which the p orbital along the axis of Vzz holds 1.32 electrons, and the two across it 1.32 each on average. These counts move charge from anions to cations, so they compare only between sites with like neighbours, and to about 0.03 electron. In our tests an imbalance of under 0.2 electron followed the gradient poorly. In a few test crystals an s electron was worth about −19 mm/s of shift, and a p electron +1.", "The remaining notes are on the crystal's structure and ground state.", "The magnetic order is undecided, since a rougher run with opposed spins, which are slight within the atomic spheres, ended near or below parallel spins and wasn't followed up."]}, "run_times": {"this_property": ["r²SCAN+rVV10 single point with electric field gradients, 2 runs (26 atoms, spin-polarised): 89 s (80 k-points) and 93 s (160 k-points) on 16 vCPUs (AMD EPYC).", "r²SCAN+rVV10 single point (26 atoms, 160 k-points, spin-polarised): 2.9 min on 16 vCPUs (AMD EPYC).", "Together these used 95 vCPU-minutes."]}}